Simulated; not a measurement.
{"formula": "Sr2ZnGa5", "space_group": "Cmcm", "property": "plasma frequency and Fermi velocity", "method": {"name": "r²SCAN", "program": "The DFT code and BoltzTraP2 26.3.1", "known_error": "In our tests on 28 metals, its plasma frequencies missed the measured ones by 13% in the median and were mostly too high, most of all in the magnets Fe and FeSn, at 1.7 and 2.6 times the measured."}, "notes": ["BoltzTraP2 interpolated the bands from 264 irreducible k-points. The sums over the Fermi surface are at 300 K, without spin–orbit coupling. The plasma frequency is Drude's, unscreened. All electrons are taken to have one mean free path λ, which isn't calculated. Correlations that make electrons heavier are left out."], "structure": {"cell": {"a": 4.319, "b": 18.591, "c": 9.044}, "sites": [["Sr", "4a", 0, 0, 0], ["Sr", "4c", 0, 0.2117, 0.25], ["Zn", "4c", 0, 0.568, 0.25], ["Ga", "4c", 0, 0.4262, 0.25], ["Ga", "8f", 0, 0.1741, 0.6114], ["Ga", "8f", 0, 0.3627, 0.5116]], "relaxed_in": "r²SCAN", "starting_structure": "a calculated one from the Alexandria database"}, "values": {"plasma_frequency_eV": 3.42, "rms_fermi_velocity_1e5_m_per_s": 5.91, "resistivity_times_mean_free_path_1e-16_ohm_m2": 25.8, "lowest_plasma_frequency_eV": 2.75, "highest_plasma_frequency_eV": 3.9, "resistivity_times_mean_free_path_along_best_axis_1e-16_ohm_m2": 20.0, "resistivity_times_mean_free_path_along_worst_axis_1e-16_ohm_m2": 37.8}, "ground_state": {"method": "r²SCAN", "program": "dft", "energy_above_hull_meV_per_atom": 71, "magnetic_order": "none"}, "notes_on_the_results": {"notes": ["The plasma frequency is 3.90 eV along a, 3.50 along c and 2.75 along b, with a root mean square of 3.42. On their own k-mesh, these sums have 0.29 states per eV and atom at the Fermi level.", "The resistivity times λ is 20.0 × 10⁻¹⁶ Ω m² along a, 25.2 along c and 37.8 along b, with a harmonic mean of 25.8."]}, "run_times": {"this_property": ["r²SCAN single point with band energies, 5 runs (16 atoms, 160 k-points): from 11 s (bands at 51 k-points) to 29 s (bands at 264 k-points) on 16 vCPUs, summing to 1.7 min.", "BoltzTraP2, band interpolation and Boltzmann transport, 3 runs (16 atoms, 8 bands): from 3 s (51 irreducible k-points) to 5 s (264 irreducible k-points) on 4 vCPUs (AMD EPYC), summing to 12 s.", "Together these used 28 vCPU-minutes."]}}